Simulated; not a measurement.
{"formula": "CaCuAs2", "space_group": "Pnma", "property": "plasma frequency and Fermi velocity", "method": {"name": "r²SCAN", "program": "The DFT code and BoltzTraP2 26.3.1", "known_error": "In our tests on 28 metals, its plasma frequencies missed the measured ones by 13% in the median and were mostly too high, most of all in the magnets Fe and FeSn, at 1.7 and 2.6 times the measured."}, "notes": ["BoltzTraP2 interpolated the bands from 852 irreducible k-points. The sums over the Fermi surface are at 300 K, without spin–orbit coupling. The plasma frequency is Drude's, unscreened. All electrons are taken to have one mean free path λ, which isn't calculated. Correlations that make electrons heavier are left out."], "structure": {"cell": {"a": 20.499, "b": 3.886, "c": 4.003}, "sites": [["Ca", "4c", 0.12, 0.25, 0.2147], ["Cu", "4c", 0.2509, 0.25, 0.7178], ["As", "4c", 0.0036, 0.25, 0.6981], ["As", "4c", 0.3207, 0.25, 0.2181]], "relaxed_in": "r²SCAN", "starting_structure": "a calculated one from the Alexandria database"}, "values": {"plasma_frequency_eV": 3.19, "rms_fermi_velocity_1e5_m_per_s": 3.93, "resistivity_times_mean_free_path_1e-16_ohm_m2": 19.6, "lowest_plasma_frequency_eV": 2.11, "highest_plasma_frequency_eV": 3.78, "resistivity_times_mean_free_path_along_best_axis_1e-16_ohm_m2": 14.2, "resistivity_times_mean_free_path_along_worst_axis_1e-16_ohm_m2": 43.3}, "ground_state": {"method": "r²SCAN", "program": "dft", "energy_above_hull_meV_per_atom": 28, "magnetic_order": "none"}, "notes_on_the_results": {"notes": ["The plasma frequency is 3.78 eV along b, 3.44 along c and 2.11 along a, with a root mean square of 3.19. On their own k-mesh, these sums have 0.50 states per eV and atom at the Fermi level.", "The resistivity times λ is 14.2 × 10⁻¹⁶ Ω m² along b, 16.9 along c and 43.3 along a, with a harmonic mean of 19.6."]}, "run_times": {"this_property": ["r²SCAN single point with band energies, 7 runs (16 atoms, 144 k-points): from 21 s (bands at 147 k-points) to 93 s (bands at 320 k-points) on 16 vCPUs, summing to 5.2 min.", "BoltzTraP2, band interpolation and Boltzmann transport, 4 runs (16 atoms): from 2 s (8 bands, 60 irreducible k-points) to 7 s (10 bands, 852 irreducible k-points) on 4 vCPUs (AMD EPYC), summing to 16 s.", "Together these used 85 vCPU-minutes."]}}